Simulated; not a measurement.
{"material": "amorphous P₈Se₉₂", "nominal_atomic_percent": {"P": 8.0, "Se": 92.0}, "how_its_cells_were_made": "A learned potential (a NEP) cooled 6 melts of about 100 atoms (starting temperature 1200 K) at 0.7 K/ps, under 0.3 GPa, and another, PET-MAD, annealed them. VASP, in r²SCAN+rVV10 without spin, then relaxed each glass's atoms and volume at 0 K. The melts were cooled under a load, which was chosen to bring six trial glasses near their measured densities. So fast a quench leaves more disorder than a real glass has, and the composition may really crystallise or unmix.", "cell": "Number 2 of 6. One cell's values scatter about the glass's.", "atoms_in_the_cell": {"P": 8, "Se": 92}, "structure": {"method": "A learned potential's quench, last relaxed in r²SCAN+rVV10 by our DFT code.", "cubic_cell_side_angstrom": 14.445, "positions_angstrom": {"P": [[7.98, 13.99, 13.13], [9.46, 12.09, 11.19], [12.41, 4.05, 2.42], [1.07, 11.39, 6.84], [14.14, 1.06, 13.32], [10.28, 4.24, 12.62], [0.45, 2.59, 0.38], [2.78, 14.26, 6.68]], "Se": [[2.03, 10.45, 11.89], [12.76, 4.46, 9.99], [3.02, 8.12, 3.03], [6.01, 7.01, 4.62], [6.23, 0.53, 5.06], [3.42, 6.65, 7.23], [10.95, 9.79, 3.35], [9.89, 6.09, 6.21], [4.98, 3.75, 8.3], [5.53, 13.98, 1.77], [13.11, 4.39, 6.52], [0.41, 12.18, 4.81], [12.24, 13.95, 9.51], [3.3, 12.08, 6.57], [7.72, 0.55, 6.9], [13.91, 7.66, 11.38], [2.07, 2.88, 6.36], [0.04, 8.27, 9.18], [14.14, 12.5, 0.66], [0.66, 7.98, 0.16], [3.34, 7.58, 9.55], [6.92, 8.62, 1.29], [2.39, 10.28, 2.26], [2.85, 2.08, 12.32], [3.7, 9.44, 13.21], [2.63, 3.82, 8.49], [5.63, 2.79, 4.71], [7.53, 11.87, 12.45], [1.25, 9.22, 6.14], [4.12, 5.66, 4.26], [12.59, 10.7, 11.1], [0.64, 1.96, 11.48], [12.34, 7.85, 8.2], [12.03, 0.86, 1.82], [8.76, 9.01, 10.96], [3.16, 5.84, 11.07], [4.92, 5.42, 0.93], [9.24, 7.54, 12.76], [6.95, 11.07, 6.84], [5.74, 2.05, 9.71], [8.77, 3.99, 6.48], [12.05, 9.48, 6.58], [3.6, 8.84, 6.5], [6.08, 0.76, 12.8], [6.57, 8.63, 10.2], [7.49, 6.83, 2.86], [12.01, 13.4, 0.4], [11.64, 2.9, 11.34], [5.34, 5.13, 11.69], [8.71, 12.67, 4.06], [8.66, 14.12, 0.68], [10.24, 4.48, 1.66], [5.91, 6.49, 13.54], [0.02, 5.37, 11.33], [12.37, 2.2, 6.72], [12.9, 8.58, 0.61], [10.75, 1.65, 5.07], [4.05, 10.79, 0.65], [8.99, 8.86, 0.25], [9.48, 14.4, 11.49], [13.57, 4.42, 0.44], [0.69, 4.44, 5.29], [6.69, 11.51, 4.58], [3.18, 11.28, 10.03], [10.75, 11.31, 7.31], [3.54, 14.2, 2.97], [13.78, 12.69, 10.77], [6.87, 7.56, 8.1], [12.82, 6.09, 3.37], [7.28, 3.44, 3.15], [1.73, 14.44, 8.75], [0.64, 1.63, 2.43], [2.36, 3.59, 14.07], [6.11, 0.03, 8.53], [10.12, 2.84, 14.41], [11.84, 14.33, 3.99], [10.52, 6.52, 4.03], [10.97, 11.22, 12.71], [8.22, 3.61, 11.83], [0.7, 14.41, 5.58], [9.57, 11.44, 2.3], [4.87, 13.55, 13.96], [12.29, 13.1, 7.32], [9.8, 3.49, 8.52], [1.2, 13.92, 13.79], [2.91, 2.03, 2.99], [1.48, 6.61, 1.86], [3.39, 13.63, 10.2], [13.09, 10.07, 2.51], [8.24, 9.09, 6.97], [6.14, 3.4, 1.12], [8.41, 4.9, 9.89]]}}, "density": {"method": "The volume that VASP's r²SCAN+rVV10 gave after the learned potential's quench.", "known_error": "It was about 4% under the measured density in 32 chalcogenide glasses and films.", "g_per_cm3": 4.14}, "thermal_conductivity": {"method": "Calculated by the harmonic theory of Allen and Feldman, in r²SCAN+rVV10 without spin, by our plane-wave PAW DFT code. That relaxed the cell's atoms again at its volume, to 0.003 eV/Å, and found its force constants by perturbation theory, at 300 eV and Γ. They were interpolated to 4×4×4 wavevectors, with the long-ranged forces of the Born charges. A mode's diffusivity sums its couplings to the others by the heat flux, and we gave that sum's delta function a Gaussian's standard deviation of 0.36 meV, which is four spacings of the lower half of the modes. The modes have Bose–Einstein statistics, and the structure is frozen at every temperature. Anharmonicity, the long free paths of sound waves, any electrons' heat and a film's interfaces are left out.", "known_error": "It usually reads low, and it failed its check on changes. For about 35 chalcogenide glasses and films at room temperature, it gave a median of about 0.75 of the measured value, and 0.6 to 1.15 for eight in ten. Most bulk selenides read about 0.7, as did Ge₂Sb₂Te₅, the best-measured film, while one laboratory's films and two Te-rich glasses mostly read high. It followed the changes among bulk Ge–Ga–Se glasses, but among like tellurides it did worse than assuming none. Other temperatures are unchecked, and many such glasses soften or crystallise below 600 K.", "at_300_k_w_per_m_k": 0.139, "along_x_y_and_z_at_300_k_w_per_m_k": [0.132, 0.12, 0.166], "by_temperature_w_per_m_k": {"100 K": 0.129, "150 K": 0.135, "200 K": 0.137, "250 K": 0.139, "300 K": 0.139, "400 K": 0.14, "500 K": 0.14, "600 K": 0.14}}, "dielectric_response": {"method": "Perturbation theory in r²SCAN+rVV10 by our DFT code, on one shifted k-point, with the ions' part from the harmonic modes at Γ. One soft mode can dominate that part in a cell.", "known_error": "These weren't checked against measurements, and defect levels in a quenched cell's gap can inflate them. In 99 chalcogenide cells the electronic constant was a median 6% above that of a method in VASP, and the static one 9%.", "electronic_dielectric_constant": 7.74, "static_dielectric_constant": 11.5, "mean_born_charges_e": {"P": 1.34, "Se": -0.12}}, "run_times": ["r²SCAN+rVV10 relaxation, perturbation theory with a field and Allen–Feldman sums in our DFT code (100 atoms): 1,126 s on 16 vCPUs (AMD EPYC)."]}